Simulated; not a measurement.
{"step": "BHI* → BH* + I*", "face": "Mo(110)", "about": "Part of a network of reactions for the thermal atomic layer deposition of Mo on itself. The slab was cut from the crystal at rev-vdW-DF2's lattice (a = 3.149 Å), and is 6.7 Å thick, with its lowest 50% of atoms held. In rev-vdW-DF2's tests of this slab with Cl, CO and an adatom, a finer k-mesh than the energies' moved an energy of adsorption by up to 0.03 eV (1.5%), a wider cell (where the site was the same) by 0.02 eV (0.8%), and more held layers by 0.02 eV (0.9%), where the percentages are of those energies' mean size. ", "method": "Plane-wave PAW DFT in our DFT code. rev-vdW-DF2 made the structures and vibrations, from starts that learned potentials proposed, and r²SCAN+rVV10, optB88-vdW and RPBE are single points on those structures. optB88-vdW is close kin to rev-vdW-DF2, so their agreement shows little, and RPBE has no dispersion, so it binds large fragments too weakly. A star marks what is adsorbed. Each fragment is alone in its cell on a clean face, where a film that grows is crowded and rough. Energies are electronic, with no zero-point energy unless they say so. The slab is Mo64, with its lowest 32 atoms held, in a cell of 1.12 nm² by 22.5 Å, with a dipole correction. Its k-mesh is 2×2 shifted for structures and 3×3 for energies, which are extrapolated from a Gaussian smearing of 0.2 eV. Each energy had a search for lower electronic states. rev-vdW-DF2's also tested for a magnet, and the other methods have spin only where it found one. Wavenumbers are with the slab held still, so by the reduced mass the stretch of a bond to one of its atoms is too low, by up to about half where that atom is much the lighter. Reactants and products are each at their lowest found, and apart, from runs that aren't among those timed here. Atoms count as bonded within 1.22 times the sum of their covalent radii plus 0.1 Å, and hollows of different stacking aren't told apart.", "search": "The learned potential PET-MAD began 18 scans and 40 guesses with the bonds half made, and refined the lowest, which it also tried at 24 other places. Another learned potential climbed from 32 copies of the lowest tops. DFT tried 2 of the lowest paths, and a lower one may exist. Moves between sites and conformers are taken to be faster than the step. One calculator jumped between all these structures, which is the likely cause of any warning on its trajectory's energy.", "known_errors": ["Against 15 barriers of small molecules on Ru, Rh, Ir and NiAl, derived from measurements (three are those of functionals that match molecular beams, one of them RPBE), the mean absolute error was 0.41 eV (46% of the mean size) in rev-vdW-DF2, 0.50 (55%) in r²SCAN+rVV10, 0.35 (39%) in optB88-vdW and 0.16 (18%) in RPBE. On average rev-vdW-DF2 put the 7 from the gas 0.56 eV (77%) too low, the 5 splittings on the surface 0.29 eV (31%) too low and the 3 recombinations 0.28 eV (22%) too high. In rev-vdW-DF2, 29 differences between them of over 0.2 eV (0.87 on average) were 58% off, and 86% had the right sign. So rev-vdW-DF2 missed our pass mark (0.2 eV and 25%, with differences under 50% off and 85% right in sign). RPBE met it. Trends between faces are barely tested. No measured case had a halogen, a precursor or a large ligand, or was on Mo or a silicide.", "A random 162 steps were searched again on PET-MAD alone, about three times as hard and from another seed. In rev-vdW-DF2 its top was over 0.1 eV lower (about 14% of a typical barrier) in 24, and that much higher in 11. Only 10 of the lower ones were converged saddles that lead to the products, and those were at most 0.5 eV lower.", "As a test of the program alone, VASP made r²SCAN+rVV10 single points on the same structures for 1099 steps of smaller fragments without spin. Its barriers differed from our DFT code's by a mean 0.004 eV (0.6% of their mean size), and by at most 0.03."], "outcome": "On the lowest proposed path DFT found no saddle, and its start relaxed straight to the products. The top is no stationary point: DFT relaxed it with its reacting coordinates held where PET-MAD's path was highest, and with springs on any other bond within the adsorbate that was about to part.", "top_above_the_reactants_eV": {"rev-vdW-DF2": 0.0, "r²SCAN+rVV10": -0.01, "optB88-vdW": 0.0, "RPBE": 0.02, "range": "0.03 eV, of values near zero (0.01 eV without RPBE)"}, "reaction_energy_eV": {"rev-vdW-DF2": -1.03, "r²SCAN+rVV10": -1.16, "optB88-vdW": -1.02, "RPBE": -0.92, "range": "0.24 eV, 23% of their mean size (0.14 eV without RPBE)", "signs": "agree"}, "rates": {"about": "By transition-state theory, at kT/h over the highest in free energy of the top and the two sides, with no tunnelling, diffusion or count of equivalent paths. Where two fragments meet, a constant is per site, and is to be multiplied by both coverages. The adsorbate's atoms vibrate harmonically on a rigid slab, with imaginary modes and those under 50 cm⁻¹ raised to that, which understates the entropy of what is loosely bound.", "°C": [200, 300, 400], "forward": {"rev-vdW-DF2_zero_point_change_to_the_top_eV": 0.0, "rev-vdW-DF2_prefactor_over_the_top_at_300_°C_per_s": "1.4e+12", "log10_rate_constant_per_s": {"rev-vdW-DF2": [12.2, 12.2, 12.2], "r²SCAN+rVV10": [12.3, 12.2, 12.2], "optB88-vdW": [12.1, 12.1, 12.1], "RPBE": [12.0, 12.0, 12.1], "range": [0.3, 0.2, 0.1], "range_without_RPBE": [0.2, 0.1, 0.1]}}, "backward": {"rev-vdW-DF2_zero_point_change_to_the_top_eV": 0.01, "rev-vdW-DF2_prefactor_over_the_top_at_300_°C_per_s": "2.9e+12", "log10_rate_constant_per_s": {"rev-vdW-DF2": [1.4, 3.3, 4.7], "r²SCAN+rVV10": [0.1, 2.3, 3.8], "optB88-vdW": [1.4, 3.4, 4.7], "RPBE": [2.4, 4.2, 5.4], "range": [2.3, 1.9, 1.6], "range_without_RPBE": [1.3, 1.1, 0.9]}}}, "in_rev-vdW-DF2": {"apart": {"BHI*": "B to 4 Mo; H to 1 Mo; I to 1 Mo", "BH*": "B to 4 Mo; H to 1 Mo", "I*": "I to 3 Mo"}, "along_the_path": {"top": {"eV_against_the_top_on_the_structures_mesh": 0.0, "parting_B1–I3_Å": 2.23, "bonded": "B to 4 Mo; H to 1 Mo; I to 1 Mo"}, "after": {"eV_against_the_top_on_the_structures_mesh": -0.93, "parting_B1–I3_Å": 3.71, "bonded": "B to 4 Mo; H to 1 Mo; I to 3 Mo"}}, "at_the_top": {"bonds_to_the_slab_Å": {"B1–Mo(s)": [2.14, 2.2, 2.62, 2.71], "H2–Mo(s)": [2.0], "I3–Mo(s)": [2.9]}, "own_bonds_Å": {"B1–H2": 1.26, "B1–I3": 2.23}, "bader_charge_e": -0.72, "bader_charges_e": {"B1": 0.02, "H2": -0.52, "I3": -0.22}, "work_function_eV": {"clean": 4.84, "with_it": 4.57}, "d_band_centre_of_the_bonded_atoms_when_clean_eV": -0.21, "largest_move_of_a_slab_atom_Å": 0.1, "wavenumbers_cm-1": "15i 47 111 156 377 463 610 1034 2081", "structure_Å": "B1 0.00 0.00 1.49; H2 0.79 0.85 1.99; I3 -1.33 -1.07 2.92; Mo(s) -0.90 -1.42 0.07; Mo(s) -1.79 1.23 0.01; Mo(s) 1.84 -1.37 0.03; Mo(s) 0.95 1.25 0.03"}}, "run_times": ["a search for a fragment's poses with the learned potential PET-MAD (67 atoms): 116 s on 16 vCPUs (AMD EPYC).", "a search for a step's saddles with the learned potential PET-MAD (67 atoms): 575 s on 16 vCPUs (AMD EPYC).", "rev-vdW-DF2 search for a saddle and its ends in our DFT code, with the learned potential PET-MAD choosing the steps (67 atoms): 943 s on 16 vCPUs (AMD EPYC).", "rev-vdW-DF2 relaxation of a slab in our DFT code (64 atoms): 29 s on 16 vCPUs (AMD EPYC).", "rev-vdW-DF2 single point on a slab in our DFT code, with a search for lower electronic states, 3 runs (64 to 67 atoms): 19 to 347 s each on 16 vCPUs (AMD EPYC).", "r²SCAN+rVV10 single point on a slab in our DFT code, with a search for lower electronic states, 2 runs (64 to 67 atoms): 123 to 466 s each on 16 vCPUs (AMD EPYC, Intel Xeon).", "optB88-vdW single point on a slab in our DFT code, with a search for lower electronic states, 2 runs (64 to 67 atoms): 37 to 223 s each on 16 vCPUs (AMD EPYC, Intel Xeon).", "RPBE single point on a slab in our DFT code, with a search for lower electronic states, 2 runs (64 to 67 atoms): 32 to 115 s each on 16 vCPUs (AMD EPYC, Intel Xeon).", "searches for saddles and their ends with a learned potential, and not DFT (67 atoms): 29 s on one shared H100.", "rev-vdW-DF2 force constants of an adsorbate by finite differences in our DFT code (67 atoms): 251 s on 16 vCPUs (AMD EPYC)."]}